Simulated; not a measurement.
{"formula": "FeRh5Al6", "space_group": "Immm", "property": "relaxed structure and formation energy", "method": {"name": "r²SCAN", "program": "dft", "known_error": "On magnetic metals in our tests, it missed measured formation enthalpies by 0.08 eV per atom and volumes by 2% on average. Its competing phases and elements may have used any of our builds. Put on one zero, their energies agreed within 0.13 meV per atom in nine of ten, but about one magnetic run in fifty ended in another state."}, "notes": ["A learned potential took the relaxation's first steps, and DFT finished it. No distortion of lower symmetry was looked for, except any that an order of spins or orbitals brings, so the crystal may be unstable against one.", "The hull is built from a list of measured and predicted phases of these elements, in the same method. Most of those were relaxed by a learned potential and then loosely by DFT, which in a few left the potential's cell as it was.", "In our tests the cohesive energies of 22 transition metals missed by 0.4 eV per atom on average, and a compound carries its elements' errors in proportion.", "The states at the Fermi level are averaged over about 0.1 eV.", "A label such as Rh1 counts that element's sites, in the structure's order.", "The formation energy is relative to ferromagnetic bcc Fe, fcc Rh and fcc Al.", "Our list of phases has no other structure of this formula, so none was compared.", "r²SCAN puts the magnetic metals Cr, Fe and Co too low in energy beside many of their compounds, so one that has been made can seem unstable, most of all where that element is among its competing phases. In our tests, the formation energies of CoSb, Co₂P, Zr₂Co, HfCo₂, FeGe, FeSi and Cr₃Si lay about 0.1 to 0.2 eV per atom above measured ones, but those of Pt's alloys with Cr or Fe (CrPt₃, FePt, FePt₃ and Fe₃Pt) lay about as far below.", "r²SCAN can give a metal moments that are too large, or that the real one lacks, and can choose the wrong order."], "values": {"formation_energy_eV_per_atom": -1.011, "energy_above_hull_meV_per_atom": 2, "cohesive_energy_eV_per_atom": 5.46, "band_gap_eV": 0.0, "states_at_fermi_level_per_eV_per_atom": 0.18, "unenhanced_sommerfeld_coefficient_mJ_per_K2_per_mol_of_atoms": 0.42, "density_g_per_cm3": 7.85, "volume_Å3_per_atom": 12.91, "magnetic_order": "antiferromagnetic", "kind_of_order_is_decided_in_this_method": true, "net_moment_μB_per_formula_unit": 0.0, "dimensions_of_bonding": 3, "is_polar": false, "nearest_neighbours_Å": {"Fe–Al": 2.5, "Rh–Al": 2.54}, "neighbours": {"Fe": "8 Al (4 at 2.50 and 4 at 2.53 Å) and 6 Rh (2 at 2.96 and 4 at 2.97 Å)", "Rh1": "8 Al (4 at 2.54 and 4 at 2.59 Å), 4 Rh at 2.95 Å and 2 Fe at 2.96 Å", "Rh2": "8 Al (6 at 2.58 and 2 at 2.59 Å) and 6 Rh (2 at 2.94, 2 at 2.95 and 2 at 2.96 Å)", "Rh3": "8 Al (4 at 2.54, 2 at 2.55 and 2 at 2.60 Å), 4 Rh (2 at 2.94 and 2 at 2.96 Å) and 2 Fe at 2.97 Å", "Al1": "2 Fe at 2.53 Å, 6 Rh (2 at 2.55 and 4 at 2.59 Å) and 5 Al (1 at 2.85 and 4 at 2.92 Å)", "Al2": "1 Fe at 2.50 Å, 7 Rh (3 at 2.54, 3 at 2.58 and 1 at 2.60 Å) and 6 Al at 2.90 to 3.02 Å"}, "lowest_mixture_of_other_formulas": [{"formula": "RhAl", "space_group": "Pm-3m", "share_of_atoms": 0.778, "formation_energy_eV_per_atom": -1.167, "structure_is_from": "the Materials Project"}, {"formula": "Fe2Al", "space_group": "P-3m1", "share_of_atoms": 0.125, "formation_energy_eV_per_atom": -0.227, "structure_is_from": "Alexandria"}, {"formula": "Rh2Al5", "space_group": "P6_3/mmc", "share_of_atoms": 0.097, "formation_energy_eV_per_atom": -0.797, "structure_is_from": "the Materials Project"}], "energy_above_that_mixture_meV_per_atom": 2}, "structure": {"cell": {"a": 4.179, "b": 5.914, "c": 12.537}, "sites": [["Fe", "2a", 0, 0, 0], ["Rh", "2d", 0.5, 0, 0.5], ["Rh", "4i", 0, 0, 0.3335], ["Rh", "4j", 0.5, 0, 0.1683], ["Al", "4h", 0, 0.2591, 0.5], ["Al", "8l", 0, 0.2451, 0.1629]], "relaxed_in": "r²SCAN", "before_relaxation": {"source": "a calculated one from the Alexandria database", "space_group": "Immm", "cell": {"a": 4.211, "b": 5.953, "c": 12.653}, "sites": [["Fe", "2a", 0, 0, 0], ["Rh", "2d", 0.5, 0, 0.5], ["Rh", "4i", 0, 0, 0.3334], ["Rh", "4j", 0.5, 0, 0.1684], ["Al", "4h", 0, 0.2595, 0.5], ["Al", "8l", 0, 0.2449, 0.1627]]}}, "notes_on_the_results": {"notes": ["The relaxed crystal is itself among the listed phases, one from Alexandria."]}, "run_times": {"relaxation_and_ground_state": ["The learned potential PET-OMat, first guess at the structure, which DFT may not use (12 atoms): 7 s on 4 vCPUs (AMD EPYC).", "r²SCAN single point, 5 runs: from 8 s (12 atoms, 64 k-points, spin-polarised) to 2.9 min (24 atoms, 288 k-points, spin-polarised) on 4 vCPUs, summing to 3.8 min.", "r²SCAN single point, 8 runs (spin-polarised, light settings): from 6 s (12 atoms, 400 k-points) to 53 s (24 atoms, 200 k-points) on 16 vCPUs, summing to 3.0 min.", "r²SCAN relaxation, 4 runs (spin-polarised): from 8 s (12 atoms, 243 k-points, 5 steps) to 63 s (24 atoms, 96 k-points, 7 steps) on 16 vCPUs, summing to 94 s.", "r²SCAN relaxation, 3 runs (12 atoms, spin-polarised): from 24 s (192 k-points, 6 steps) to 50 s (192 k-points, 7 steps) on 4 vCPUs (AMD EPYC), summing to 99 s.", "r²SCAN single point with band energies (24 atoms, 288 k-points, bands at 241 k-points, spin-polarised): 2.4 min on 16 vCPUs (AMD EPYC).", "Together these used 2.2 vCPU-hours."]}}